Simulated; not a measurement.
{"formula": "Cr3C2", "space_group": "R-3c", "property": "orbital make-up of the electronic states", "method": {"name": "r²SCAN, with Löwdin's projections of the states", "program": "our DFT code", "known_error": "In our tests on 61 crystals, our DFT code and VASP agreed within 0.05 eV on a centre and 1 point on a share nine times in ten, but another choice of orbitals often changes a share by 10 to 60% of itself, and typically moves a centre by 0.1 eV, or by 0.3 for an early metal's d and 0.7 for a metal's p."}, "notes": ["Our DFT code projects the states on free atoms' orbitals, made orthogonal by Löwdin's method, and our own script averages over energy, so counts and shares are approximate.", "A shell's centre is the mean energy of the middle 80% of its filled states, over all its element's atoms, and its marks are the means around their 10% and 90% points. Its count includes its share of the bonds, so a formally empty shell has one too.", "Energies are from the Fermi level, and states are counted down to −17 eV. A shell may have gaps between its marks, so its centre is a mean and needn't be a level. Weight in a distant band can pull a mark far out, and the centre too.", "Densities of states are of both spins, and are converged to about 5%, except beside narrow peaks and in dips. Those at the Fermi level are averaged over about 0.1 eV, so beside a steep edge they take in its tail.", "The rest of the states lies in shells that aren't named, such as most elements' outer s, or in no orbital, as between the atoms. Most metals' empty p shells aren't projected on, so their neighbours' counts and shares take in part of that weight.", "The remaining notes are on the crystal's structure and ground state.", "r²SCAN puts the magnetic metals Cr, Fe and Co too low in energy beside many of their compounds, so one that has been made can seem unstable, most of all where that element is among its competing phases.", "r²SCAN can give a metal moments that are too large, or that the real one lacks, and can choose the wrong order."], "caution": "The crystal's structure or ground state is in some doubt; see the notes after the results.", "structure": {"cell": {"a": 4.958, "c": 13.79}, "sites": [["Cr", "18e", 0.3155, 0, 0.25], ["C", "12c", 0, 0, 0.156]], "relaxed_in": "r²SCAN", "starting_structure": "a calculated one from the Alexandria database"}, "values": {"filled_shells": {"Cr 3d": {"electrons_per_atom": 5.0, "centre_eV": -2.88, "lower_mark_eV": -7.1, "upper_mark_eV": -0.7}, "C 2p": {"electrons_per_atom": 3.3, "centre_eV": -4.97, "lower_mark_eV": -6.7, "upper_mark_eV": -2.8}}, "states_at_the_fermi_level_per_eV_per_atom": 0.57, "mean_states_per_eV_per_atom_in_ranges_from_the_fermi_level": {"−1.5 to 0 eV": 0.64, "−0.3 to 0 eV": 0.36, "0 to 0.3 eV": 0.79, "0 to 1.5 eV": 0.86}, "shares_at_the_fermi_level_percent": {"Cr 3d": 92, "C 2p": 6, "the rest": 2}, "states_at_the_fermi_level_per_eV_per_atom_of_its_element": {"Cr 3d": 0.87, "C 2p": 0.084}}, "ground_state": {"method": "r²SCAN", "program": "our DFT code", "energy_above_hull_meV_per_atom": 51, "magnetic_order": "antiferromagnetic"}, "notes_on_the_results": {"notes": ["Within 1.5 eV of the Fermi level the density of states, per eV and atom and averaged over about 0.1 eV, is highest (1.04) at +1.30 eV. Within 1.5 eV of the Fermi level it is lowest (0.34) at −0.20 eV.", "The remaining notes are on the crystal's structure and ground state.", "The crystal lies 51 meV per atom above another structure of this formula, a measured one (COD 9009906) in space group Pnma.", "In its magnetic order, a distortion strains the crystal by up to 1.7% and shifts atoms by up to 0.02 Å, which is averaged out in the structure that is given."]}, "run_times": {"this_property": ["Our DFT code, r²SCAN single point with density of states (20 atoms, 245 k-points, 1,521-point k-mesh for the density of states, spin-polarised): 81 s on 16 vCPUs (Intel Xeon)."]}}